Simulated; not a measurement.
{"formula": "Sr2ZrIr4Ge3", "space_group": "P-4m2", "property": "orbital make-up of the electronic states", "method": {"name": "r²SCAN, with Löwdin's projections of the states", "program": "our DFT code", "known_error": "In our tests on 61 crystals, our DFT code and VASP agreed within 0.05 eV on a centre and 1 point on a share nine times in ten, but another choice of orbitals often changes a share by 10 to 60% of itself, and typically moves a centre by 0.1 eV, or by 0.3 for an early metal's d and 0.7 for a metal's p."}, "notes": ["Our DFT code projects the states on free atoms' orbitals, made orthogonal by Löwdin's method, and our own script averages over energy, so counts and shares are approximate.", "A shell's centre is the mean energy of the middle 80% of its filled states, over all its element's atoms, and its marks are the means around their 10% and 90% points. Its count includes its share of the bonds, so a formally empty shell has one too.", "Energies are from the Fermi level, and states are counted down to −12 eV, or −17 for Zr 4d, Ge 4s and Ge 4p. A shell may have gaps between its marks, so its centre is a mean and needn't be a level. Weight in a distant band can pull a mark far out, and the centre too.", "Densities of states are of both spins, and are converged to about 5%, except beside narrow peaks and in dips. Those at the Fermi level are averaged over about 0.1 eV, so beside a steep edge they take in its tail.", "The rest of the states lies in shells that aren't named, such as most elements' outer s, or in no orbital, as between the atoms. Most metals' empty p shells aren't projected on, so their neighbours' counts and shares take in part of that weight.", "The empty d shell of Sr is projected on for the shares, and not for the counts.", "The d shell of Sr is wide enough to take in part of the neighbours' states, so its weight at the Fermi level can be too high.", "These states are calculated without spin–orbit coupling, which would split Ir 5d."], "structure": {"cell": {"a": 4.229, "c": 10.953}, "sites": [["Sr", "2g", 0, 0.5, 0.2647], ["Zr", "1a", 0, 0, 0], ["Ir", "1c", 0.5, 0.5, 0.5], ["Ir", "1d", 0, 0, 0.5], ["Ir", "2g", 0, 0.5, 0.857], ["Ge", "1b", 0.5, 0.5, 0], ["Ge", "2g", 0, 0.5, 0.6206]], "relaxed_in": "r²SCAN", "starting_structure": "a calculated one from the Alexandria database"}, "values": {"filled_shells": {"Zr 4d": {"electrons_per_atom": 3.0, "centre_eV": -2.99, "lower_mark_eV": -5.6, "upper_mark_eV": -0.4}, "Ir 5d": {"electrons_per_atom": 8.2, "centre_eV": -2.93, "lower_mark_eV": -4.9, "upper_mark_eV": -1.4}, "Ge 4s": {"electrons_per_atom": 1.5, "centre_eV": -9.49, "lower_mark_eV": -10.5, "upper_mark_eV": -4.4}, "Ge 4p": {"electrons_per_atom": 3.0, "centre_eV": -3.88, "lower_mark_eV": -5.8, "upper_mark_eV": -1.0}}, "states_at_the_fermi_level_per_eV_per_atom": 0.48, "mean_states_per_eV_per_atom_in_ranges_from_the_fermi_level": {"−1.5 to 0 eV": 0.45, "−0.3 to 0 eV": 0.45, "0 to 0.3 eV": 0.54, "0 to 1.5 eV": 0.54}, "shares_at_the_fermi_level_percent": {"Ir 5d": 32, "Ge 4p": 20, "Sr 4d": 18, "Zr 4d": 14, "Ge 4s": 3, "the rest": 13}, "states_at_the_fermi_level_per_eV_per_atom_of_its_element": {"Sr 4d": 0.43, "Zr 4d": 0.7, "Ir 5d": 0.39, "Ge 4s": 0.049, "Ge 4p": 0.32}}, "ground_state": {"method": "r²SCAN", "program": "our DFT code", "energy_above_hull_meV_per_atom": 37, "magnetic_order": "none"}, "notes_on_the_results": {"notes": ["Within 1.5 eV of the Fermi level the density of states, per eV and atom and averaged over about 0.1 eV, is highest (0.81) at the lower end of that range. Within 1.5 eV of the Fermi level it is lowest (0.32) at −0.95 eV."]}, "run_times": {"this_property": ["Our DFT code, r²SCAN single point with density of states, 2 runs (10 atoms, 324 k-points, 1,536-point k-mesh for the density of states): 60 to 68 s each on 16 vCPUs (Intel Xeon).", "Of these, the runs added for the analysis of the shells (methods run: r²SCAN) used 18 vCPU-minutes.", "Of these, the runs added for the analysis of the Fermi level (methods run: r²SCAN) used 16 vCPU-minutes.", "A calculation may also rest on runs that weren't added for it."]}}